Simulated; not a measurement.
{"property": "adsorption energy beyond DFT", "adsorbate": "AlMe3", "adsorbate_name": "trimethylaluminium", "adsorbate_formula": "C3H9Al", "surface": "bare wurtzite ZnO(10-10)", "series": ["Adsorption of the methylaluminium chlorides on bare wurtzite ZnO(10-10), changing the number of Cl", "Adsorption of compounds of Al on bare wurtzite ZnO(10-10), changing the ligands", "Adsorption of the compounds MMe3 on bare wurtzite ZnO(10-10), changing the central atom M", "Adsorption of AlMe3 on the bare nonpolar faces of hexagonal semiconductors, changing the compound", "Adsorption of AlMe3 on bare oxides, changing the oxide", "Adsorption of AlMe3 on wurtzite ZnO(10-10), changing how the surface is ended"], "definition": "The energy of the slab with one adsorbate, less those of the relaxed clean slab and the free adsorbate, so that a negative one means binding. It has no zero-point, thermal or spin–orbit term.", "slab": "The slab was cut from the bulk crystal, with 4 bilayers, of which the lowest 2 are held. Its back is bare and relaxed. Its cell has 64 Zn and 64 O, and one adsorbate on one side, which is 0.75 per nm².", "structures": "A value beyond DFT is from single points on r²SCAN+rVV10's lattice and structures, and not at its own minimum. The structure with the adsorbate is the lowest found in which it stays whole, from poses that learned potentials proposed. Its Al is bonded to 1 O of the surface; 1 of its C is bonded to 1 Zn of the surface.", "methods": {"RPA": "Exact exchange and the RPA's correlation on PBEsol's orbitals, with PAW, cutoffs of 570 eV for the orbitals and 200 eV for the response, and the DFT code's own corrections for that cutoff and for the mesh. It takes the whole slab, without spin, in a cell 24 Å high, with the Γ point, and the free adsorbate in a box. rSE adds renormalised single excitations.", "the functionals": "Plane-wave PAW DFT, with a dipole correction and Gaussian smearing of 0.01 eV, extrapolated to none. r²SCAN+rVV10 relaxed the slabs at a cutoff of 570 eV with the Γ point. rev-vdW-DF2, RPBE-D3, HSE06-D3 and ωB97M-V are self-consistent single points on those structures, at 510 eV (570 for ωB97M-V). D3 is the dftd3 library's, with zero damping for RPBE and Becke–Johnson damping for HSE06. The free adsorbate is in a box, at Γ, relaxed from a conformer that the learned potential OrbMol chose. The DFT code's cutoffs are the middle of a smooth edge, and its single points have its search for lower electronic states. The slab's runs have no spin, and that with the adsorbate was tested for a magnetic state."}, "known_errors": {"beyond DFT": "This sort of face and adsorbate is unchecked against measurements. Against 25 measured energies of small molecules on bare MgO, TiO₂ and ZnO, RPA+rSE erred by 0.15 eV (24%) on average, nearly all by binding too strongly, which met our marks; RPA erred by 0.09 eV (15%) on average, which met our marks; r²SCAN+rVV10 erred by 0.12 eV (20%) in the same cases. In 76 adsorptions on covalent faces, mostly weak ones (with a median of 0.4 eV), correcting a cluster to CCSD(T) moved RPA+rSE by 0.03 eV (6%) on average, and the RPA alone lay 0.09 eV (17%) from the result. In tests of convergence alone, a finer mesh or a higher response cutoff moved the RPA by 0.01 eV (1%) on average.", "the functionals": "Against 25 measured energies of small molecules on bare MgO, TiO₂ and ZnO, r²SCAN+rVV10 passed our check. It missed them by 0.12 eV on average (20% of their mean), always binding too strongly, and changes between like cases by 0.08 eV (23%). The other methods' errors in the energies were 9% in rev-vdW-DF2, 17% in RPBE-D3, 24% in HSE06-D3 and 19% in ωB97M-V. None of those adsorbates had Al, so this case counts as unchecked. In 76 adsorptions of molecules on silicon and, less often, its oxide and nitride, mostly weak ones, the mean differences from our values corrected to CCSD(T) were 8% (0.05 eV) for r²SCAN+rVV10, 10% for rev-vdW-DF2, 12% for ωB97M-V, 15% for RPBE-D3 and 17% for HSE06-D3. In 70 random cases, two searches that were at least as thorough as this one differed by over 0.05 eV in five (by up to 1.2 eV, or about 50%), and in a sixth only one of them found a minimum with the molecule whole. So a lower structure is missed in a few per cent or more. In 25 cases, 1.3 to 2 times the area moved the energy by 0.02 eV on average (1%), and 0.19 at most. In 27 cases on nine crystalline faces, a slab half as thick again moved it by 0.01 eV on average (1%) and 0.08 at most, but on rutile TiO₂(110) the thickness moved it by up to 0.3 eV (12%)."}, "notes": ["The energies count from a single molecule, but its vapour can be largely dimers or larger clusters, from which it would bind less strongly.", "In r²SCAN+rVV10 the search also met a lower product of a reaction, so the whole adsorbate is at best metastable."], "adsorption_energy_eV": {"RPA+rSE": -2.23, "RPA": -2.16, "r²SCAN+rVV10": -2.49, "rev-vdW-DF2": -2.15, "RPBE-D3": -2.31, "HSE06-D3": -2.57, "ωB97M-V": -2.5}, "agreement": "All the methods agree on the sign.", "parts_of_RPA+rSE_eV": {"without_correlation": -1.38, "RPA_correlation": -0.78, "single_excitations": -0.07}, "structure": {"about": "In Å, from the slab's nearest atom, with z along the outward normal.", "cell_ang": [[12.903, 0.0, 0.0], [0.0, 10.392, 0.0], [0.0, 0.0, 30.0]], "adsorbate": ["Al -0.03 -0.06 1.81", "C 1.69 0.32 2.66", "H 2.50 -0.38 2.42", "H 1.58 0.35 3.75", "H 2.07 1.31 2.37", "C -1.57 0.94 2.52", "H -1.44 2.01 2.28", "H -1.63 0.90 3.61", "H -2.53 0.64 2.11", "C -0.47 -2.22 2.10", "H -1.55 -2.26 2.28", "H -0.13 -3.26 2.03", "H 0.01 -1.90 3.05"], "nearest_atoms_of_the_slab": ["O 0.00 0.00 0.00", "Zn -0.05 -2.07 0.08", "O -3.23 -0.08 -0.08", "O 3.21 -0.06 -0.09", "O -0.02 -5.22 -0.01", "Zn -1.64 0.55 -0.91", "Zn -3.24 -1.90 -0.40", "Zn 1.62 0.56 -0.91", "Zn 3.19 -1.88 -0.38", "Zn -0.02 3.37 -0.36", "O -1.59 -2.64 -0.99", "O -1.62 2.52 -0.99", "Zn -3.23 3.34 -0.35", "O 1.52 -2.63 -0.94", "Zn -1.63 -4.61 -0.86", "Zn 3.20 3.35 -0.37", "O 1.58 2.53 -0.98", "Zn 1.59 -4.60 -0.85", "Zn -4.85 0.56 -0.86"]}, "run_times": ["the RPA on PBEsol's orbitals, in the DFT code, 2 runs (128 to 141 atoms): 71 to 72 s each on one H200.", "the RPA on PBEsol's orbitals, for the free adsorbate, in the DFT code (13 atoms): 27 s on one H100."]}